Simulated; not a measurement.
{"formula": "Ca2Au2ZnIn3", "space_group": "Cm", "property": "orbital make-up of the electronic states", "method": {"name": "r²SCAN, with Löwdin's projections of the states", "program": "our DFT code", "known_error": "In our tests on 61 crystals, our DFT code and VASP agreed within 0.05 eV on a centre and 1 point on a share nine times in ten, but another choice of orbitals often changes a share by 10 to 60% of itself, and typically moves a centre by 0.1 eV, or by 0.3 for an early metal's d and 0.7 for a metal's p."}, "notes": ["Our DFT code projects the states on free atoms' orbitals, made orthogonal by Löwdin's method, and our own script averages over energy, so counts and shares are approximate.", "A shell's centre is the mean energy of the middle 80% of its filled states, over all its element's atoms, and its marks are the means around their 10% and 90% points. Its count includes its share of the bonds, so a formally empty shell has one too.", "In our tests against measurement (in arXiv:1505.05245 and arXiv:2007.11150), r²SCAN put the d states of Zn and Cd 1.6 to 3.2 eV too high.", "Energies are from the Fermi level, and states are counted down to −12 eV, or −17 for Zn 3d, In 5s and In 5p. A shell may have gaps between its marks, so its centre is a mean and needn't be a level. Weight in a distant band can pull a mark far out, and the centre too.", "Densities of states are of both spins, and are converged to about 5%, except beside narrow peaks and in dips. Those at the Fermi level are averaged over about 0.1 eV, so beside a steep edge they take in its tail.", "The rest of the states lies in shells that aren't named, such as most elements' outer s, or in no orbital, as between the atoms. Most metals' empty p shells aren't projected on, so their neighbours' counts and shares take in part of that weight.", "The empty d shell of Ca is projected on for the shares, and not for the counts.", "The d shell of Ca is wide enough to take in part of the neighbours' states, so its weight at the Fermi level can be too high.", "These states are calculated without spin–orbit coupling, which would split Au 5d and In 5p."], "structure": {"cell": {"a": 10.551, "b": 4.538, "c": 7.542, "beta": 91.16}, "sites": [["Ca", "2a", 0, 0, 0], ["Ca", "2a", 0.1543, 0, 0.5293], ["Au", "2a", 0.2845, 0, 0.9895], ["Au", "2a", 0.8597, 0, 0.5186], ["Zn", "2a", 0.7148, 0, 0.8155], ["In", "2a", 0.4366, 0, 0.3068], ["In", "2a", 0.4525, 0, 0.7054], ["In", "2a", 0.7128, 0, 0.2]], "relaxed_in": "r²SCAN", "starting_structure": "a calculated one from the Open Quantum Materials Database"}, "values": {"filled_shells": {"Au 5d": {"electrons_per_atom": 9.7, "centre_eV": -5.04, "lower_mark_eV": -5.9, "upper_mark_eV": -4.1}, "Zn 3d": {"electrons_per_atom": 10.0, "centre_eV": -7.41, "lower_mark_eV": -7.6, "upper_mark_eV": -7.0}, "In 5s": {"electrons_per_atom": 1.4, "centre_eV": -5.69, "lower_mark_eV": -8.4, "upper_mark_eV": -1.7}, "In 5p": {"electrons_per_atom": 2.7, "centre_eV": -2.74, "lower_mark_eV": -6.6, "upper_mark_eV": -0.5}}, "states_at_the_fermi_level_per_eV_per_atom": 0.36, "mean_states_per_eV_per_atom_in_ranges_from_the_fermi_level": {"−1.5 to 0 eV": 0.43, "−0.3 to 0 eV": 0.38, "0 to 0.3 eV": 0.34, "0 to 1.5 eV": 0.3}, "shares_at_the_fermi_level_percent": {"In 5p": 44, "Ca 3d": 24, "In 5s": 5, "Au 5d": 4, "the rest": 23}, "states_at_the_fermi_level_per_eV_per_atom_of_its_element": {"Ca 3d": 0.34, "Au 5d": 0.059, "Zn 3d": 0.007, "In 5s": 0.052, "In 5p": 0.41}}, "ground_state": {"method": "r²SCAN", "program": "our DFT code", "energy_above_hull_meV_per_atom": 17, "magnetic_order": "none"}, "notes_on_the_results": {"notes": ["Within 1.5 eV of the Fermi level the density of states, per eV and atom and averaged over about 0.1 eV, is highest (0.50) at −0.90 eV. It stays above half of that from −1.63 to +0.72 eV, which reaches beyond those 1.5 eV. Within 1.5 eV of the Fermi level it is lowest (0.22) at +0.80 eV."]}, "run_times": {"this_property": ["Our DFT code, r²SCAN single point with density of states, 2 runs (8 atoms, 405 k-points, 2,304-point k-mesh for the density of states): 48 to 63 s each on 16 vCPUs (AMD EPYC).", "Of these, the runs added for the analysis of the shells (methods run: r²SCAN) used 17 vCPU-minutes.", "Of these, the runs added for the analysis of the Fermi level (methods run: r²SCAN) used 13 vCPU-minutes.", "A calculation may also rest on runs that weren't added for it."]}}